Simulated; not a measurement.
{"formula": "CsTlV2O6", "space_group": "C2/c", "property": "Bader charges", "method": {"name": "r²SCAN, with Bader's analysis of the density", "program": "our DFT code", "known_error": "In our tests on over 100 crystals, our DFT code's and VASP's mean charges of an element differed by 0.01 e in the median, and by about 0.3 e at most, in perchlorates, where our DFT code's match a calculation with all the electrons."}, "notes": ["Sites are numbered by element in the order of the structure's list, and are given only where an element's atoms differ by 0.05 e or more.", "A Bader charge is not an oxidation state: in a salt it's usually smaller, and in an alloy it also counts how the atoms share the space.", "Our own script averages the atoms' charges, and gives any maximum of the density on a bond between two like atoms of a non-metal or metalloid to those atoms.", "The values leave out spin–orbit coupling.", "The remaining notes are on the crystal's structure and ground state.", "In a chromate or an alkali metal's vanadate, the gap in r²SCAN can be too wide, as four were by 15 to 23% in our tests."], "structure": {"cell": {"a": 11.178, "b": 11.945, "c": 5.754, "beta": 94.73}, "sites": [["Cs", "4e", 0, 0.1883, 0.25], ["Tl", "4e", 0, 0.6023, 0.25], ["V", "8f", 0.217, 0.0769, 0.7759], ["O", "8f", 0.1351, 0.4133, 0.2006], ["O", "8f", 0.1557, 0.2009, 0.7524], ["O", "8f", 0.1659, 0.0055, 0.0249]], "relaxed_in": "r²SCAN", "starting_structure": "a calculated one from the Alexandria database"}, "values": {"mean_charges_e": {"Cs": 0.9, "Tl": 0.84, "V": 2.24, "O": -1.04}, "charges_of_unlike_sites_e": {"O1": -1.01, "O2": -0.96, "O3": -1.15}, "mean_basin_volumes_Å3": {"Cs": 34.7, "Tl": 28.8, "V": 7.9, "O": 18.6}}, "ground_state": {"method": "r²SCAN", "program": "our DFT code", "energy_above_hull_meV_per_atom": 6, "magnetic_order": "none"}, "run_times": {"this_property": ["Our DFT code, r²SCAN single point with Bader charges (20 atoms, 120 k-points): 21 s on 16 vCPUs (AMD EPYC)."]}}